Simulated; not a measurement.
{"formula": "CuSbO3F", "space_group": "P-1", "property": "lattice thermal conductivity", "of": {"temperature_K": 300}, "method": {"name": "the phonons' Boltzmann equation with three-phonon, four-phonon and isotope scattering but none by spins, and wave-like tunnelling between branches, on forces from r²SCAN", "program": "The DFT code, phono3py 4.13 and FourPhonon 1.3, with our own scripts for the force constants", "known_error": "In our test of r²SCAN near 300 K on 44 crystals that are bonded in three dimensions, it lay typically 13% above single crystals' measured values and 50% above polycrystals', and one in ten was off by a factor of 2. None of those was a metal or a magnet, or held hydrogen."}, "notes": ["The crystal is taken as perfectly ordered, and any mixing of its elements on one kind of site, as in a solid solution, would usually lower the conductivity, and greatly if their masses differ widely.", "The conductivity is a mean over directions, for the perfect lattice as it is at 0 K, whether or not that survives to this temperature.", "The force constants were fitted to the forces in 70 randomly displaced supercells, with Born charges found by perturbation theory with PBEsol+U, on the crystal as relaxed in that, with a U of 7 eV on Cu.", "The forces are those of the antiferromagnetic state that was calculated, at 0 K. Heat that the spins carry is left out, and so is their scattering of phonons. That scattering would lower the lattice's part, above all where the spins are disordered. In our test at 300 K, MnF₂, MnO and MnTe, and NiO and Fe₂O₃ with a U, came out at 0.7 to 1.4 times their measured conductivities, but Cr₂O₃ at 3.4 times.", "The strongest bonds set the cubic forces' share, which says little of a loosely held atom.", "The carriers' medians are weighted by the heat that each mode carries, and that of the free path needn't be the product of the other two. These medians follow whichever modes still carry the heat, so more scattering can raise them.", "The carriers' speed along a direction is only its part that way, and the figures that name no direction are of the mean.", "Branches are counted from the lowest at each wavevector.", "The phonons' mesh has 637 wavevectors, and a listed mode's share of the heat is that of all its equivalent wavevectors together. The modes nearest Γ also stand for the longer waves that the mesh misses, so their shares, and those of the lowest frequencies, depend on the mesh.", "Tunnelling between branches is in the conductivity, and is left out of the shares of the heat and of the medians.", "The heat capacity and the diffusivity too are the vibrations' alone.", "Wavevectors q are in the reciprocal axes of the conventional cell.", "The values leave out spin–orbit coupling.", "The remaining notes are on the crystal's structure and ground state.", "r²SCAN can choose the wrong magnetic order, or give one to a crystal that really has none."], "caution": "The crystal's structure or ground state is in some doubt; see the notes after the results.", "structure": {"cell": {"a": 3.876, "b": 6.641, "c": 6.664, "alpha": 59.33, "beta": 83.22, "gamma": 79.62}, "sites": [["Cu", "2i", 0.2298, 0.3465, 0.2003], ["Sb", "2i", 0.2404, 0.185, 0.7784], ["O", "2i", 0.1688, 0.4036, 0.894], ["O", "2i", 0.2483, 0.9101, 0.1338], ["O", "2i", 0.2917, 0.371, 0.4567], ["F", "2i", 0.3428, 0.8952, 0.7368]], "relaxed_in": "r²SCAN", "starting_structure": "a calculated one from the Open Quantum Materials Database"}, "values": {"conductivity_W_per_m_K": 7.6, "conductivity_by_axis_W_per_m_K": {"a": 8.5, "b": 6.8, "c": 8.7}, "principal_conductivities_W_per_m_K": [4.4, 8.1, 10], "isotopically_pure_conductivity_W_per_m_K": 7.7, "conductivity_in_100_nm_grains_W_per_m_K": 4.9, "conductivity_by_axis_within_one_100_nm_grain_W_per_m_K": {"a": 5.7, "b": 4.3, "c": 5.4}, "frequency_below_which_heat_is_carried_in_100_nm_grains_cm-1": {"50%": 76, "90%": 251}, "percent_of_heat_by_the_lowest_three_branches_in_100_nm_grains": 66, "lattice_thermal_diffusivity_mm2_per_s": 2.9, "isochoric_heat_capacity_MJ_per_m3_K": 2.64, "heat_carriers": {"median_free_path_nm": 47, "median_speed_km_per_s": 3.0, "median_lifetime_ps": 13, "percent_of_heat_capacity_that_carries_half_the_heat": 0.82}, "heat_carriers_along_the_best_direction": {"median_speed_km_per_s": 2.6, "median_lifetime_ps": 13, "percent_of_heat_capacity_that_carries_half_the_heat": 0.47}, "heat_carriers_along_the_worst_direction": {"median_speed_km_per_s": 1.6, "median_lifetime_ps": 12, "percent_of_heat_capacity_that_carries_half_the_heat": 0.71}, "frequency_below_which_heat_is_carried_cm-1": {"50%": 59, "90%": 188}, "percent_of_heat_by_frequency_cm-1": {"0 to 50": 37, "50 to 100": 39, "100 to 150": 9, "150 to 200": 5, "200 to 250": 3, "250 to 300": 2, "over 300": 5}, "percent_of_heat_by_branch": {"1": 23, "2": 28, "3": 26, "4": 3, "5": 2, "6": 2, "7 to 36": 15}, "modes_that_carry_the_most_heat": [{"branch": 3, "at": "q = (0, 1/7, 1/7)", "equivalent_wavevectors": 2, "frequency_cm-1": 57, "speed_km_per_s": 6.6, "lifetime_ps": 33, "percent_of_heat": 3.2}, {"branch": 3, "at": "q = (0, 1/7, 0)", "equivalent_wavevectors": 2, "frequency_cm-1": 41, "speed_km_per_s": 6.2, "lifetime_ps": 28, "percent_of_heat": 2.5}, {"branch": 2, "at": "q = (1/13, 0, 0)", "equivalent_wavevectors": 2, "frequency_cm-1": 24, "speed_km_per_s": 4.1, "lifetime_ps": 70, "percent_of_heat": 2.3}, {"branch": 1, "at": "q = (1/13, 0, 0)", "equivalent_wavevectors": 2, "frequency_cm-1": 18, "speed_km_per_s": 3.0, "lifetime_ps": 140, "percent_of_heat": 2.3}, {"branch": 3, "at": "q = (1/13, 0, 0)", "equivalent_wavevectors": 2, "frequency_cm-1": 37, "speed_km_per_s": 5.4, "lifetime_ps": 39, "percent_of_heat": 2.1}, {"branch": 3, "at": "q = (0, 0, 1/7)", "equivalent_wavevectors": 2, "frequency_cm-1": 54, "speed_km_per_s": 6.4, "lifetime_ps": 21, "percent_of_heat": 2.0}, {"branch": 2, "at": "q = (0, 1/7, 0)", "equivalent_wavevectors": 2, "frequency_cm-1": 24, "speed_km_per_s": 4.4, "lifetime_ps": 38, "percent_of_heat": 1.7}, {"branch": 3, "at": "q = (1/13, 1/7, 1/7)", "equivalent_wavevectors": 2, "frequency_cm-1": 53, "speed_km_per_s": 5.9, "lifetime_ps": 23, "percent_of_heat": 1.6}], "heat_capacity_weighted_anharmonic_linewidth_percent_of_frequency": 1.9, "cubic_forces_at_classical_thermal_displacements_percent_of_harmonic": 15, "four_phonon_percent_of_heat_carrying_phonons_scattering": 9, "tunnelling_percent_of_conductivity": 4}, "ground_state": {"method": "r²SCAN", "program": "dft", "energy_above_hull_meV_per_atom": 112, "magnetic_order": "antiferromagnetic"}, "notes_on_the_results": {"notes": ["The direction of the lowest principal value lies 27° from the normal to a and c.", "The conductivity would be 10% higher without four-phonon scattering, and unchanged in the relaxation-time approximation.", "Our own correction for the longest sound waves, which phono3py's mesh samples poorly, gives 14% of the conductivity.", "The grains' walls are taken to scatter every phonon. The conductivity in grains includes 0.29 W/(m K) of tunnelling, which was calculated again with the walls' scattering added to the modes' widths. The values by axis within one grain include tunnelling.", "Tunnelling isn't calculated again for the mean values without four-phonon scattering and with one isotope of each element, but is held at 0.28 W/(m K).", "By the fitted force constants, the lowest optical mode at Γ is 109 cm⁻¹, moving the atoms mostly along a, with 55% of its kinetic energy on Cu, 32% on Sb and 11% on O; and the lowest mode of the waves that double the cell, at q = (0, 1/2, 1/2), is 34 cm⁻¹, with 68% of its kinetic energy on Sb and 26% on O. Under 40 cm⁻¹ the fit can be off by tens of cm⁻¹, and can hide a weak instability. A mode can be low because its atoms are heavy, so these shares needn't show which atom is held most loosely.", "A separate calculation of its harmonic spectrum, by frozen waves, found no imaginary mode at its own wavevectors.", "The remaining notes are on the crystal's structure and ground state.", "Without a U, the gap in r²SCAN of a compound with moments on an open d shell can be several times too narrow."]}, "run_times": {"this_property": ["Drawing of randomly displaced supercells: 3 s on 4 vCPUs (Intel Xeon).", "r²SCAN single point, 74 runs (spin-polarised): from 23 s (72 atoms, 2×2×2 k-mesh) to 2.1 min (120 atoms, 12 k-points) on 16 vCPUs, summing to 68 min.", "PBEsol+U single point, 4 runs (24 atoms, spin-polarised): from 8 s (48 k-points) to 43 s (192 k-points) on 16 vCPUs, summing to 87 s.", "PBEsol+U single point, 2 runs (24 atoms, 3×3×3 k-mesh, spin-polarised, light settings): 10 s each on 4 vCPUs (AMD EPYC).", "PBEsol+U search for the lowest filling of the orbitals, 2 runs (24 atoms, 12 k-points, spin-polarised, light settings): 8 to 13 s each on 4 vCPUs (AMD EPYC).", "PBEsol+U relaxation, 2 runs (24 atoms, spin-polarised): 16 s (80 k-points, 2 steps) and 26 s (48 k-points, 8 steps) on 16 vCPUs (AMD EPYC).", "PBEsol+U single point with band energies, 2 runs (24 atoms, 150 k-points, spin-polarised): 25 s (bands at 37 k-points) and 55 s (bands at 259 k-points) on 16 vCPUs (AMD EPYC).", "PBEsol+U DFPT permittivity and Born charges with their ground state (24 atoms, 100 k-points, further k-points of its own for the field's response, spin-polarised): 2.4 min on 16 vCPUs (AMD EPYC).", "phono3py and FourPhonon, phonon Boltzmann transport with three-phonon scattering and randomly sampled four-phonon processes, after a fit of force constants to given forces (12 atoms, 637 three-phonon q-points): 7.2 min on 16 vCPUs (AMD EPYC).", "Together these used 22 vCPU-hours."]}}